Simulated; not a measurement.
{"formula": "Rb2RuO4", "space_group": "Pnma", "property": "electric field gradients and quadrupole couplings", "method": {"name": "r²SCAN", "program": "dft", "known_error": "In our tests on 74 crystals, none a known magnet or with a U, 83 quadrupole couplings lay typically 10% from the measured ones, but small ones can be far off, and in four salts with nearly degenerate d orbitals Fe's Mössbauer splittings were mostly 1.6 to 3 times too large."}, "notes": ["The gradients are for atoms at rest. Vzz is the tensor's principal value of largest size. A coupling is the size of eQVzz/h, for the isotope's tabulated quadrupole moment Q (Stone, IAEA, INDC(NDS)-0833, 2021). A site's number counts its element's sites in the structure's order.", "The gradients are those of the magnetic state, whose order, uneven filling of the orbitals or slight distortion can give a site a gradient or an asymmetry that the structure's symmetry forbids. Where it makes a site's atoms differ, the largest is given. An NQR line leaves out the hyperfine field of that order, which would split it.", "The remaining notes are on the crystal's structure and ground state.", "r²SCAN can choose the wrong magnetic order, or give one to a crystal that really has none."], "caution": "The crystal's structure or ground state is in some doubt; see the notes after the results.", "structure": {"cell": {"a": 8.098, "b": 6.219, "c": 11.041}, "sites": [["Rb", "4c", 0.007, 0.25, 0.2045], ["Rb", "4c", 0.342, 0.25, 0.9203], ["Ru", "4c", 0.2811, 0.25, 0.5778], ["O", "4c", 0.1956, 0.25, 0.4291], ["O", "4c", 0.4984, 0.25, 0.5758], ["O", "8d", 0.2024, 0.0182, 0.6513]], "relaxed_in": "r²SCAN", "starting_structure": "a calculated one from the Materials Project"}, "values": {"sites": {"Rb1": {"Vzz_1e21_V_per_m2": -4.0, "asymmetry": 0.72, "Vzz_axis": "at 45° to its shortest bond (to O)", "isotope": "87Rb", "quadrupole_coupling_size_MHz": 12.9, "highest_NQR_line_MHz": 6.99}, "Rb2": {"Vzz_1e21_V_per_m2": 1.56, "asymmetry": 0.67, "Vzz_axis": "at 81° to its shortest bond (to O)", "isotope": "87Rb", "quadrupole_coupling_size_MHz": 5.03, "highest_NQR_line_MHz": 2.7}, "Ru": {"Vzz_1e21_V_per_m2": 0.77, "asymmetry": 0.19, "isotope": "101Ru", "quadrupole_coupling_size_MHz": 8.54, "highest_NQR_line_MHz": 2.55}, "O1": {"Vzz_1e21_V_per_m2": 9.58, "asymmetry": 0.05, "isotope": "17O", "quadrupole_coupling_size_MHz": 5.93, "highest_NQR_line_MHz": 1.78}, "O2": {"Vzz_1e21_V_per_m2": 8.32, "asymmetry": 0.03, "isotope": "17O", "quadrupole_coupling_size_MHz": 5.15, "highest_NQR_line_MHz": 1.55}, "O3": {"Vzz_1e21_V_per_m2": 9.17, "asymmetry": 0.05, "isotope": "17O", "quadrupole_coupling_size_MHz": 5.68, "highest_NQR_line_MHz": 1.7}}}, "ground_state": {"method": "r²SCAN", "program": "dft", "energy_above_hull_meV_per_atom": 0, "magnetic_order": "antiferromagnetic"}, "notes_on_the_results": {"notes": ["The remaining notes are on the crystal's structure and ground state.", "Learned potentials relaxed some other structures of this formula and put them higher, and DFT didn't calculate them, so one may still be lower.", "Without a U, the gap in r²SCAN of a compound with moments on an open d shell can be several times too narrow.", "The ground state leaves out spin–orbit coupling, which is strong on Ru, and can change or remove the moments, and with them the order and any gap."]}, "run_times": {"this_property": ["r²SCAN single point with electric field gradients (56 atoms, 48 k-points, spin-polarised): 63 s on 16 vCPUs (AMD EPYC)."]}}